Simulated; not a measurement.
{"formula": "Ba6Au2HI3", "space_group": "C2/m", "property": "orbital make-up of the electronic states", "method": {"name": "r²SCAN+rVV10, with Löwdin's projections of the states", "program": "our DFT code", "known_error": "In our tests on 61 crystals, our DFT code and VASP agreed within 0.05 eV on a centre and 1 point on a share nine times in ten, but another choice of orbitals often changes a share by 10 to 60% of itself, and typically moves a centre by 0.1 eV, or by 0.3 for an early metal's d and 0.7 for a metal's p."}, "notes": ["Our DFT code projects the states on free atoms' orbitals, made orthogonal by Löwdin's method, and our own script averages over energy, so counts and shares are approximate.", "A shell's centre is the mean energy of the middle 80% of its filled states, over all its element's atoms, and its marks are the means around their 10% and 90% points. Its count includes its share of the bonds, so a formally empty shell has one too.", "Energies are from the Fermi level, and states are counted down to −12 eV, or −17 for Ba 5p and I 5p. A shell may have gaps between its marks, so its centre is a mean and needn't be a level. Weight in a distant band can pull a mark far out, and the centre too.", "Densities of states are of both spins, and are converged to about 5%, except beside narrow peaks and in dips. Those at the Fermi level are averaged over about 0.1 eV, so beside a steep edge they take in its tail.", "The rest of the states lies in shells that aren't named, such as most elements' outer s, or in no orbital, as between the atoms. Most metals' empty p shells aren't projected on, so their neighbours' counts and shares take in part of that weight.", "The empty d shell of Ba is projected on for the shares, and not for the counts.", "The d shell of Ba is wide enough to take in part of the neighbours' states, so its weight at the Fermi level can be too high.", "These states are calculated without spin–orbit coupling, which would split Au 5d, Ba 5p and I 5p."], "caution": "The crystal's structure or ground state is in some doubt; see the notes after the results.", "values": {"filled_shells": {"Ba 5p": {"electrons_per_atom": 6.0, "centre_eV": -14.69, "lower_mark_eV": -15.0, "upper_mark_eV": -14.4}, "Au 5d": {"electrons_per_atom": 9.8, "centre_eV": -4.9, "lower_mark_eV": -5.1, "upper_mark_eV": -4.8}, "H 1s": {"electrons_per_atom": 1.6, "centre_eV": -4.08, "lower_mark_eV": -4.4, "upper_mark_eV": -3.9}, "I 5p": {"electrons_per_atom": 5.7, "centre_eV": -5.0, "lower_mark_eV": -5.5, "upper_mark_eV": -4.3}}, "states_at_the_fermi_level_per_eV_per_atom": 0.11, "mean_states_per_eV_per_atom_in_ranges_from_the_fermi_level": {"−1.5 to 0 eV": 0.33, "−0.3 to 0 eV": 0.57, "0 to 0.3 eV": 0.39, "0 to 1.5 eV": 0.85}, "shares_at_the_fermi_level_percent": {"Ba 5d": 69, "I 5p": 3, "Au 5d": 1, "the rest": 28}, "states_at_the_fermi_level_per_eV_per_atom_of_its_element": {"Ba 5d": 0.15, "Au 5d": 0.004, "H 1s": 0.003, "I 5p": 0.011}}, "structure": {"cell": {"a": 7.866, "b": 13.619, "c": 9.068, "beta": 106.78}, "sites": [["Ba", "4i", 0.2555, 0, 0.7935], ["Ba", "8j", 0.23, 0.1618, 0.2044], ["Au", "4g", 0, 0.3337, 0], ["H", "2a", 0, 0, 0], ["I", "2d", 0, 0.5, 0.5], ["I", "4h", 0, 0.1693, 0.5]], "relaxed_in": "r²SCAN+rVV10", "starting_structure": "a calculated one from the Alexandria database"}, "ground_state": {"method": "r²SCAN+rVV10", "program": "our DFT code", "energy_above_hull_meV_per_atom": 44, "magnetic_order": "none"}, "notes_on_the_results": {"notes": ["Within 1.5 eV of the Fermi level the density of states, per eV and atom and averaged over about 0.1 eV, is highest (1.20) at +0.40 eV. Unaveraged, it is under 0.002, as in a gap or a very light band, from about −3.68 to −1.28 eV.", "The remaining notes are on the crystal's structure and ground state.", "The ground state's bands, in r²SCAN+rVV10, touch or overlap only slightly, and that functional can close a real gap."]}, "run_times": {"this_property": ["Our DFT code, r²SCAN+rVV10 single point with density of states, 2 runs (12 atoms, 144 k-points, 800-point k-mesh for the density of states): 1.9 to 6.3 min each on 16 vCPUs (Intel Xeon).", "Of these, the runs added for the analysis of the shells (methods run: r²SCAN+rVV10) used 1.7 vCPU-hours.", "Of these, the runs added for the analysis of the Fermi level (methods run: r²SCAN+rVV10) used 30 vCPU-minutes.", "A calculation may also rest on runs that weren't added for it."]}}